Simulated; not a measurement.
{"formula": "DyMoB4", "space_group": "Pbam", "property": "electric field gradients and quadrupole couplings", "method": {"name": "r²SCAN", "program": "our DFT code", "known_error": "In our tests on 74 crystals, 83 quadrupole couplings of various elements lay typically 10% from the measured ones, and within 25% four times in five, though small ones can be far off."}, "notes": ["The gradients are for atoms at rest. Vzz is the tensor's principal value of largest size. A coupling is the size of eQVzz/h, for the isotope's tabulated quadrupole moment Q (Stone, IAEA, INDC(NDS)-0833, 2021). A site's number counts its element's sites in the structure's order.", "Any hyperfine field from the 4f moments of Dy is left out.", "The remaining notes are on the crystal's structure and ground state.", "Dy is calculated as trivalent, with its 4f electrons held in the core, so their moment and levels are left out. Its PAW file is pslibrary's, regenerated with an added f projector that was set by agreement with VASP.", "In an intermetallic compound, boride, carbide or silicide of a transition metal, the gap in r²SCAN can be too wide as well as too narrow."], "structure": {"cell": {"a": 6.015, "b": 11.622, "c": 3.62}, "sites": [["Dy", "4g", 0.1272, 0.1495, 0], ["Mo", "4g", 0.1287, 0.4169, 0], ["B", "4h", 0.0241, 0.6934, 0.5], ["B", "4h", 0.1139, 0.5474, 0.5], ["B", "4h", 0.1337, 0.9681, 0.5], ["B", "4h", 0.2139, 0.814, 0.5]], "relaxed_in": "r²SCAN", "starting_structure": "a calculated one from the Materials Project"}, "values": {"sites": {"Dy": {"Vzz_1e21_V_per_m2": null}, "Mo": {"Vzz_1e21_V_per_m2": -2.91, "asymmetry": 0.39, "isotope": "95Mo", "quadrupole_coupling_size_MHz": 1.55, "highest_NQR_line_MHz": 0.451}, "B1": {"Vzz_1e21_V_per_m2": -0.71, "asymmetry": 0.51, "Vzz_axis": "at 42° to its shortest bond (to B)", "isotope": "11B", "quadrupole_coupling_size_MHz": 0.692, "highest_NQR_line_MHz": 0.361}, "B2": {"Vzz_1e21_V_per_m2": -0.25, "asymmetry": 0.59, "Vzz_axis": "towards a neighbouring B", "isotope": "11B", "quadrupole_coupling_size_MHz": 0.241, "highest_NQR_line_MHz": 0.127}, "B3": {"Vzz_1e21_V_per_m2": -0.75, "asymmetry": 0.34, "Vzz_axis": "towards a neighbouring B", "isotope": "11B", "quadrupole_coupling_size_MHz": 0.733, "highest_NQR_line_MHz": 0.373}, "B4": {"Vzz_1e21_V_per_m2": 0.68, "asymmetry": 0.72, "Vzz_axis": "at 89° to its shortest bond (to B)", "isotope": "11B", "quadrupole_coupling_size_MHz": 0.671, "highest_NQR_line_MHz": 0.363}}}, "ground_state": {"method": "r²SCAN", "program": "our DFT code", "energy_above_hull_meV_per_atom": 0, "magnetic_order_without_4f_moments": "none"}, "notes_on_the_results": {"notes": ["In 10²¹ V/m², Vzz comes out as −8.08 (asymmetry 0.48) at Dy. That isn't given as a value, since the 4f electrons are frozen as a round shell, which leaves out their own gradient.", "By Löwdin's projections, B1's p orbital along the axis of Vzz holds 0.88 electrons, and the two across it 0.84 each on average; B3's p orbital along the axis of Vzz holds 0.89 electrons, and the two across it 0.84 each on average; B4's p orbital along the axis of Vzz holds 0.78 electrons, and the two across it 0.90 each on average. These counts move charge from anions to cations, so they compare only between sites with like neighbours, and to about 0.03 electron. In our tests an imbalance of under 0.2 electron followed the gradient poorly."]}, "run_times": {"this_property": ["Our DFT code, r²SCAN single point with electric field gradients (24 atoms, 162 k-points): 7 s on 16 vCPUs (AMD EPYC).", "Our DFT code, r²SCAN single point (24 atoms, 162 k-points): 10 s on 16 vCPUs (AMD EPYC).", "Together these used 4.5 vCPU-minutes."]}}